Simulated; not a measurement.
{"series": "Capture at the (0/-1) level of N_O in crystalline InGaZnO₄, with Ga and Zn ordered in rows, alone and with a neighbouring defect", "what_changes": "the neighbour", "about": "These values are gathered from the members' own records, and the series may have further members that aren't given here. A pair of members is compared in the methods that have both. The methods disagree on it if two put it in opposite orders, each by more than any stated margin, and it's otherwise too close to tell if one is within that margin. Signs are counted likewise. A percentage is null where the mean size is within the margin. Agreement between methods doesn't show that they're right.", "quantities": [{"quantity": "the level above the valence band, in eV", "methods_and_checks": ["DFT, in supercells of 120 to 224 sites, with the screened hybrid HSE06, r²SCAN with 1/ε∞ of exact exchange (DD-r²SCAN), the middle-range hybrid HISS and plain r²SCAN. Each has its own band edges and its own curves, along the line between the two charges' minima. A small v is a vacancy. HSE06's levels passed their lab check, missing 55 measured ones, mostly in Si, Ge and GaN, by 0.13 eV on average (10% of the gap), while HISS's and r²SCAN's failed it. HSE06's differences within a host missed by 0.14 eV, nearly their own mean size, its only three in oxides were about 0.4 eV too shallow, and no gate oxide or silicon nitride was checked."], "members": [{"member": "N_O", "note": "It lies on site 3 of O's 4 kinds (2 Ga and 2 Zn at a mean 2.03 Å in the crystal).", "HSE06": 2.14, "DD-r²SCAN": 2.86, "HISS": 2.8}, {"member": "N_O–v_O", "note": "It lies on site 1 of O's 4 kinds (2 Ga and 2 Zn at a mean 1.99 Å in the crystal) and site 3 of O's 4 kinds (2 Ga and 2 Zn at a mean 2.03 Å in the crystal). 0 is never the stable charge. It's outside the gap in r²SCAN.", "HSE06": 2.79, "DD-r²SCAN": 3.49, "HISS": 3.5, "r²SCAN": 1.84}, {"member": "N_O–N_O", "note": "It lies on site 3 of O's 4 kinds (2 Ga and 2 Zn at a mean 2.03 Å in the crystal) and site 3 of O's 4 kinds (2 Ga and 2 Zn at a mean 2.03 Å in the crystal). 0 is never the stable charge. Its own record has further notes.", "HSE06": 2.11, "DD-r²SCAN": 2.83, "HISS": 2.77, "r²SCAN": 1.26}, {"member": "Mg_Zn–N_O", "note": "It lies on site 3 of O's 4 kinds (2 Ga and 2 Zn at a mean 2.03 Å in the crystal). Its own record has further notes.", "HSE06": 2.06, "DD-r²SCAN": 2.78, "HISS": 2.71, "r²SCAN": 1.2}, {"member": "Al_Ga–N_O", "note": "It lies on site 3 of O's 4 kinds (2 Ga and 2 Zn at a mean 2.03 Å in the crystal). Its own record has further notes.", "HSE06": 2.28, "DD-r²SCAN": 3.0, "HISS": 2.95, "r²SCAN": 1.43}, {"member": "N_O–Zn_Ga", "note": "It lies on site 1 of O's 4 kinds (2 Ga and 2 Zn at a mean 1.99 Å in the crystal). 0 is never the stable charge. Its own record has further notes.", "HSE06": 1.27, "DD-r²SCAN": 1.85, "HISS": 1.76, "r²SCAN": 0.63}]}, {"quantity": "the mean of the two charges' relaxation energies, in eV", "methods_and_checks": ["DFT, in supercells of 120 to 224 sites, with the screened hybrid HSE06, r²SCAN with 1/ε∞ of exact exchange (DD-r²SCAN), the middle-range hybrid HISS and plain r²SCAN. Each has its own band edges and its own curves, along the line between the two charges' minima. A small v is a vacancy. These missed their lab check: 20 in HSE06, mostly in GaN, were too large by 0.17 eV on average (53% of their mean), as an offset and not a factor, though changes within a host were good to 28%."], "members": [{"member": "N_O", "note": "It lies on site 3 of O's 4 kinds (2 Ga and 2 Zn at a mean 2.03 Å in the crystal).", "HSE06": 1.11, "DD-r²SCAN": 1.22, "HISS": 1.3}, {"member": "N_O–v_O", "note": "It lies on site 1 of O's 4 kinds (2 Ga and 2 Zn at a mean 1.99 Å in the crystal) and site 3 of O's 4 kinds (2 Ga and 2 Zn at a mean 2.03 Å in the crystal). 0 is never the stable charge. r²SCAN's rests on an extended curve.", "HSE06": 1.0, "DD-r²SCAN": 1.1, "r²SCAN": 0.86}, {"member": "N_O–N_O", "note": "It lies on site 3 of O's 4 kinds (2 Ga and 2 Zn at a mean 2.03 Å in the crystal) and site 3 of O's 4 kinds (2 Ga and 2 Zn at a mean 2.03 Å in the crystal). 0 is never the stable charge. Its own record has further notes.", "HSE06": 1.07, "DD-r²SCAN": 1.22, "HISS": 1.3, "r²SCAN": 0.79}, {"member": "Mg_Zn–N_O", "note": "It lies on site 3 of O's 4 kinds (2 Ga and 2 Zn at a mean 2.03 Å in the crystal). Its own record has further notes.", "HSE06": 1.19, "DD-r²SCAN": 1.28, "HISS": 1.33, "r²SCAN": 1.01}, {"member": "Al_Ga–N_O", "note": "It lies on site 3 of O's 4 kinds (2 Ga and 2 Zn at a mean 2.03 Å in the crystal). Its own record has further notes.", "HSE06": 1.13, "DD-r²SCAN": 1.24, "HISS": 1.32, "r²SCAN": 0.93}, {"member": "N_O–Zn_Ga", "note": "It lies on site 1 of O's 4 kinds (2 Ga and 2 Zn at a mean 1.99 Å in the crystal). 0 is never the stable charge. Its own record has further notes.", "HSE06": 0.79, "DD-r²SCAN": 0.9, "HISS": 1.02, "r²SCAN": 0.56}]}, {"quantity": "the classical barrier to capturing an electron, in eV, where the level is in the gap and the curves give one under 2.5", "methods_and_checks": ["DFT, in supercells of 120 to 224 sites, with the screened hybrid HSE06, r²SCAN with 1/ε∞ of exact exchange (DD-r²SCAN), the middle-range hybrid HISS and plain r²SCAN. Each has its own band edges and its own curves, along the line between the two charges' minima. A small v is a vacancy. These missed their lab check: half of 16 in HSE06 were 0.12 to 2.3 eV where the measured activation energy is under 0.09, so a high one doesn't show that the real capture is slow."], "members": [{"member": "N_O", "note": "It lies on site 3 of O's 4 kinds (2 Ga and 2 Zn at a mean 2.03 Å in the crystal).", "HSE06": 0.02, "DD-r²SCAN": 0.0, "HISS": 0.0, "r²SCAN": 0.06}, {"member": "N_O–v_O", "note": "It lies on site 1 of O's 4 kinds (2 Ga and 2 Zn at a mean 1.99 Å in the crystal) and site 3 of O's 4 kinds (2 Ga and 2 Zn at a mean 2.03 Å in the crystal). 0 is never the stable charge.", "DD-r²SCAN": 0.06, "HISS": 0.09}, {"member": "N_O–N_O", "note": "It lies on site 3 of O's 4 kinds (2 Ga and 2 Zn at a mean 2.03 Å in the crystal) and site 3 of O's 4 kinds (2 Ga and 2 Zn at a mean 2.03 Å in the crystal). 0 is never the stable charge. Its own record has further notes. HSE06's rests on an extended curve.", "HSE06": 0.01, "DD-r²SCAN": 0.0, "HISS": 0.0, "r²SCAN": 0.03}, {"member": "Mg_Zn–N_O", "note": "It lies on site 3 of O's 4 kinds (2 Ga and 2 Zn at a mean 2.03 Å in the crystal). Its own record has further notes.", "HSE06": 0.01, "DD-r²SCAN": 0.0, "HISS": 0.0, "r²SCAN": 0.06}, {"member": "Al_Ga–N_O", "note": "It lies on site 3 of O's 4 kinds (2 Ga and 2 Zn at a mean 2.03 Å in the crystal). Its own record has further notes.", "HSE06": 0.04, "DD-r²SCAN": 0.01, "HISS": 0.01}, {"member": "N_O–Zn_Ga", "note": "It lies on site 1 of O's 4 kinds (2 Ga and 2 Zn at a mean 1.99 Å in the crystal). 0 is never the stable charge. Its own record has further notes."}]}, {"quantity": "the classical barrier to capturing a hole, in eV, where the level is in the gap and the curves give one under 2.5", "methods_and_checks": ["DFT, in supercells of 120 to 224 sites, with the screened hybrid HSE06, r²SCAN with 1/ε∞ of exact exchange (DD-r²SCAN), the middle-range hybrid HISS and plain r²SCAN. Each has its own band edges and its own curves, along the line between the two charges' minima. A small v is a vacancy. These missed their lab check: half of 16 in HSE06 were 0.12 to 2.3 eV where the measured activation energy is under 0.09, so a high one doesn't show that the real capture is slow."], "members": [{"member": "N_O", "note": "It lies on site 3 of O's 4 kinds (2 Ga and 2 Zn at a mean 2.03 Å in the crystal)."}, {"member": "N_O–v_O", "note": "It lies on site 1 of O's 4 kinds (2 Ga and 2 Zn at a mean 1.99 Å in the crystal) and site 3 of O's 4 kinds (2 Ga and 2 Zn at a mean 2.03 Å in the crystal). 0 is never the stable charge. HSE06's, DD-r²SCAN's and HISS's rest on an extended curve."}, {"member": "N_O–N_O", "note": "It lies on site 3 of O's 4 kinds (2 Ga and 2 Zn at a mean 2.03 Å in the crystal) and site 3 of O's 4 kinds (2 Ga and 2 Zn at a mean 2.03 Å in the crystal). 0 is never the stable charge. Its own record has further notes. r²SCAN's rests on an extended curve."}, {"member": "Mg_Zn–N_O", "note": "It lies on site 3 of O's 4 kinds (2 Ga and 2 Zn at a mean 2.03 Å in the crystal). Its own record has further notes. DD-r²SCAN's and r²SCAN's rest on an extended curve.", "r²SCAN": 0.02}, {"member": "Al_Ga–N_O", "note": "It lies on site 3 of O's 4 kinds (2 Ga and 2 Zn at a mean 2.03 Å in the crystal). Its own record has further notes."}, {"member": "N_O–Zn_Ga", "note": "It lies on site 1 of O's 4 kinds (2 Ga and 2 Zn at a mean 1.99 Å in the crystal). 0 is never the stable charge. Its own record has further notes. DD-r²SCAN's and r²SCAN's rest on an extended curve.", "r²SCAN": 0.01}]}]}